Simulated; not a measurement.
{"formula": "C6H14ClGdN10O7", "space_group": "P-1", "property": "magnetic ground state among collinear orders", "method": {"name": "r²SCAN+rVV10", "program": "dft", "known_error": "On compounds whose moments are Gd's in our tests, it told rightly whether a magnet has a net moment or is an antiferromagnet in 74 of 88, and gave a net moment to 14 of the 68 antiferromagnets. Its competing phases and elements may have used any of our builds. Put on one zero, their energies agreed within 0.13 meV per atom in nine of ten, but about one magnetic run in fifty ended in another state."}, "notes": ["The moments are spins alone, and a site's is that within a sphere whose radius is about 0.4 of its atom's shortest bond.", "The gap in r²SCAN+rVV10 is typically 20 to 30% too narrow, by our tests."], "caution": "Some of these results are doubtful; see the notes after them.", "values": {"magnetic_order": "ferromagnetic", "kind_of_order_is_decided_in_this_method": false, "net_moment_μB_per_formula_unit": 7.0, "magnetisation_T": 0.21, "site_moments_μB": {"Gd": 6.89}, "list_of_orders": [{"order": "spins opposed in all of the Gd–Gd pairs at 4.02 Å, all at 7.83 Å and all at 8.18 Å", "energy_meV_per_magnetic_atom": -0.1}, {"order": "spins opposed in all of the Gd–Gd pairs at 4.02 Å, none at 7.83 Å and none at 8.18 Å", "energy_meV_per_magnetic_atom": -0.1}, {"order": "spins opposed in all of the Gd–Gd pairs at 4.02 Å, none at 7.83 Å and all at 8.18 Å", "energy_meV_per_magnetic_atom": -0.1}, {"order": "spins opposed in all of the Gd–Gd pairs at 4.02 Å, all at 7.83 Å and none at 8.18 Å", "energy_meV_per_magnetic_atom": -0.1}, {"order": "parallel spins", "energy_meV_per_magnetic_atom": 0}]}, "structure": {"cell": {"a": 9.019, "b": 10.056, "c": 9.894, "alpha": 61.14, "beta": 76.87, "gamma": 86.73}, "sites": [["Gd", "2i", 0.151, 0.1152, 0.0328], ["C", "2i", 0.0899, 0.2285, 0.7217], ["C", "2i", 0.1067, 0.2723, 0.5486], ["C", "2i", 0.2248, 0.8321, 0.9331], ["C", "2i", 0.2456, 0.5156, 0.9034], ["C", "2i", 0.358, 0.7413, 0.9049], ["C", "2i", 0.3653, 0.4097, 0.4237], ["O", "2i", 0.0094, 0.1093, 0.826], ["O", "2i", 0.0601, 0.099, 0.2906], ["O", "2i", 0.093, 0.7844, 0.9492], ["O", "2i", 0.1618, 0.3059, 0.7566], ["O", "2i", 0.2621, 0.9501, 0.9337], ["O", "2i", 0.3166, 0.9449, 0.2073], ["O", "2i", 0.4156, 0.1924, 0.8993], ["N", "2i", 0.1649, 0.5457, 0.3851], ["N", "2i", 0.2134, 0.585, 0.7588], ["N", "2i", 0.2118, 0.4027, 0.447], ["N", "2i", 0.2262, 0.3677, 0.0079], ["N", "2i", 0.2848, 0.349, 0.1303], ["N", "2i", 0.2862, 0.6337, 0.3266], ["N", "2i", 0.3143, 0.5838, 0.9633], ["N", "2i", 0.336, 0.4761, 0.1063], ["N", "2i", 0.4134, 0.5559, 0.348], ["N", "2i", 0.4504, 0.2889, 0.4726], ["H", "2i", -0.0035, 0.2978, 0.5174], ["H", "2i", 0.0475, 0.9215, 0.6543], ["H", "2i", 0.1222, 0.0632, 0.3693], ["H", "2i", 0.1492, 0.1762, 0.5316], ["H", "2i", 0.1584, 0.5162, 0.7351], ["H", "2i", 0.1843, 0.6944, 0.7164], ["H", "2i", 0.2947, 0.835, 0.247], ["H", "2i", 0.3206, 0.9523, 0.3015], ["H", "2i", 0.4076, 0.7952, 0.7774], ["H", "2i", 0.4086, 0.1876, 0.4934], ["H", "2i", 0.445, 0.7448, 0.9636], ["H", "2i", 0.4501, 0.291, 0.8037], ["H", "2i", 0.4709, 0.1162, 0.8781], ["H", "2i", 0.4357, 0.6888, 0.5715], ["Cl", "2i", 0.2791, 0.9603, 0.522]], "relaxed_in": "r²SCAN+rVV10", "starting_structure": "a measured one from the Crystallography Open Database"}, "ground_state": {"method": "r²SCAN+rVV10", "program": "dft", "energy_above_hull_meV_per_atom": 186}, "notes_on_the_results": {"notes": ["By their coarse meshes of k-points, the list's energies can be several meV off.", "The lowest orders that were compared lie within 1 meV per magnetic atom of each other, so in this method the crystal would order only below about 10 K, if at all, unless other pairs of spins couple more strongly.", "Its volume ends 6% smaller than in the measured structure from which it began. The calculation leaves out thermal and zero-point expansion.", "The magnetic order is undecided, since the lowest states are too close to rank with confidence. One of them has opposed spins and no net moment, and the values are for another.", "No state is clearly lower than this one, of those found from 16 collinear starts. The list's distances and energies, per Gd, are from rougher runs with fewer k-points, on the structure relaxed from parallel spins. With the full k-points, and relaxed only where that promised a gain, the best other state lies 0.1 meV per Gd lower. That is so slight that parallel spins are shown by convention. The gap depends on the order: in r²SCAN+rVV10 and on the same k-points, another state, with opposed spins and no net moment, has a gap that is 0.05 eV wider. The list leaves out further states, from 0.0 up."]}}